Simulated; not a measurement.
{"formula": "AlSiAsSe", "space_group": "P3m1", "property": "effective masses", "method": {"name": "r²SCAN+rVV10 without spin–orbit coupling or phonons, as the bare bands' conductivity masses, averaged over each edge's carriers at 300 K", "program": "The DFT code and BoltzTraP2 26.3.1", "known_error": "In our tests against HSE06 with spin–orbit coupling, r²SCAN's mean masses were 8% off for the electrons of 12 semiconductors and 13% off for the holes of nine, which were mostly too light."}, "notes": ["A carrier's mass is the harmonic mean over directions.", "The distance to the next band is the least at one k-point, among the states within 0.1 eV of the edge.", "The remaining notes are on the crystal's structure and ground state.", "The gap in r²SCAN+rVV10 is typically 20 to 30% too narrow, by our tests."], "structure": {"cell": {"a": 3.718, "c": 8.024}, "sites": [["Al", "1a", 0, 0, 0], ["Si", "1a", 0, 0, 0.3026], ["As", "1b", "1/3", "2/3", 0.4363], ["Se", "1c", "2/3", "1/3", 0.8591]], "relaxed_in": "r²SCAN+rVV10", "starting_structure": "a calculated one from the Alexandria database"}, "values": {"electron_mass_mₑ": 0.48, "electron_masses_by_direction_mₑ": {"in the ab plane": 0.58, "along c": 0.36}, "electron_density_of_states_mass_mₑ": 1.4, "effective_density_of_conduction_states_at_300_K_per_cm3": 4.1e+19, "conduction_bottom_at": "L", "distance_to_the_next_conduction_band_eV": 0.43, "hole_mass_mₑ": 0.43, "hole_masses_by_direction_mₑ": {"in the ab plane": 1.8, "along c": 0.17}, "hole_density_of_states_mass_mₑ": 0.81, "effective_density_of_valence_states_at_300_K_per_cm3": 1.8e+19, "valence_top_at": "A", "distance_to_the_next_valence_band_eV": 0.88}, "ground_state": {"method": "r²SCAN+rVV10", "program": "dft", "energy_above_hull_meV_per_atom": 90, "magnetic_order": "none"}, "run_times": {"this_property": ["r²SCAN+rVV10 single point with band energies, 5 runs (4 atoms, 108 k-points): from 7 s (bands at 68 k-points) to 16 s (bands at 320 k-points) on 4 vCPUs (AMD EPYC), summing to 58 s.", "BoltzTraP2, band interpolation and Boltzmann transport (4 atoms, 3 bands, 566 irreducible k-points): 11 s on 4 vCPUs (AMD EPYC).", "Together these used 4.6 vCPU-minutes."]}}